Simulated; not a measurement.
{"formula": "LaCd3P3", "space_group": "P6_3/mmc", "property": "relaxed structure and formation energy", "method": {"name": "r²SCAN", "program": "dft", "known_error": "On compounds other than oxides and halides in our tests, it missed measured formation enthalpies by 0.06 eV per atom and volumes by 1.6% on average. Its competing phases and elements may have used any of our builds. Put on one zero, their energies agreed within 0.13 meV per atom in nine of ten, but about one magnetic run in fifty ended in another state."}, "notes": ["A learned potential took the relaxation's first steps, and DFT finished it. No distortion of lower symmetry was looked for, except any that an order of spins or orbitals brings, so the crystal may be unstable against one.", "The hull is built from a list of measured and predicted phases of these elements, in the same method. Most of those were relaxed by a learned potential and then loosely by DFT, which in a few left the potential's cell as it was.", "A label such as Cd1 counts that element's sites, in the structure's order.", "The formation energy is relative to double hcp La, hcp Cd and black P (measured enthalpies usually start from red P or else from white P, which lies higher)."], "values": {"formation_energy_eV_per_atom": -0.677, "energy_above_hull_meV_per_atom": 0, "cohesive_energy_eV_per_atom": 3.15, "band_gap_eV": 0.86, "gap_is_direct": false, "least_direct_gap_eV": 1.21, "density_g_per_cm3": 5.53, "volume_Å3_per_atom": 24.39, "magnetic_order": "none", "dimensions_of_bonding": 3, "is_polar": false, "nearest_neighbours_Å": {"Cd–P": 2.49, "La–P": 3.01}, "neighbours": {"La": "6 P at 3.01 Å [LaP₆ octahedron]", "Cd1": "3 P at 2.49 Å [CdP₃ trigonal plane]", "Cd2": "4 P (1 at 2.59 and 3 at 2.69 Å) [CdP₄ tetrahedron]", "P1": "5 Cd (3 at 2.49 and 2 at 2.59 Å)", "P2": "3 Cd at 2.69 Å and 3 La at 3.01 Å"}, "shortest_distances_of_other_pairs_Å": {"Cd–Cd": 3.59, "La–Cd": 3.68}, "lowest_mixture_of_other_formulas": [{"formula": "Cd3P2", "space_group": "P4_2/nmc", "share_of_atoms": 0.714, "formation_energy_eV_per_atom": -0.15, "structure_is_from": "the Materials Project"}, {"formula": "LaP", "space_group": "Fm-3m", "share_of_atoms": 0.286, "formation_energy_eV_per_atom": -1.823, "structure_is_from": "the Materials Project"}], "energy_above_that_mixture_meV_per_atom": -49}, "measured": ["Measured: band gap 0.73 eV (hexagonal ScAl3C3-type, powder, diffuse reflectance)."], "structure": {"cell": {"a": 4.313, "c": 21.2}, "sites": [["La", "2a", 0, 0, 0], ["Cd", "2c", "1/3", "2/3", 0.25], ["Cd", "4f", "1/3", "2/3", 0.6277], ["P", "2d", "1/3", "2/3", 0.75], ["P", "4f", "1/3", "2/3", 0.0795]], "relaxed_in": "r²SCAN", "before_relaxation": {"source": "a calculated one, made by putting other elements into a structure from the Materials Project or the Crystallography Open Database and relaxing it with the learned potential PET-OMat", "space_group": "P6_3/mmc", "cell": {"a": 4.34, "c": 21.286}, "sites": [["La", "2a", 0, 0, 0], ["Cd", "2c", "1/3", "2/3", 0.25], ["Cd", "4f", "1/3", "2/3", 0.6266], ["P", "2d", "1/3", "2/3", 0.75], ["P", "4f", "1/3", "2/3", 0.078]]}}, "notes_on_the_results": {"notes": ["Through its 6 P, La shares edges with 6 La and 6 Cd, and corners with 6 Cd. Through its 3 P, Cd1 shares corners with 12 Cd (Cd–P–Cd 90 to 120°). Through its 4 P, Cd2 shares edges with 3 La, and corners with 3 La and 10 Cd (Cd–P–Cd 90 to 180°).", "Another structure of this formula, one built by analogy with a form of LaCd₃As₃, in space group Ama2, is level with the crystal, and has nearly the same volume.", "The relaxed crystal is itself among the listed phases, one built by analogy with a form of PrCd₃P₃.", "No moments survive from a start with parallel spins.", "The band gap is indirect, from Γ to M. The least direct gap lies at Γ.", "At its size, the gap in r²SCAN is typically 20 to 40% too narrow, by our tests, and can be under half the real one."]}, "run_times": {"relaxation_and_ground_state": ["The learned potential PET-MAD, first guess at the structure, which DFT may not use (14 atoms): 9 s on 4 vCPUs (Intel Xeon).", "r²SCAN single point, 3 runs (14 atoms): from 27 s (200 k-points) to 44 s (162 k-points) on 4 vCPUs (Intel Xeon), summing to 1.9 min.", "r²SCAN relaxation (14 atoms, 98 k-points, 5 steps): 8 s on 16 vCPUs (Intel Xeon).", "r²SCAN single point with band energies (14 atoms, 98 k-points, bands at 63 k-points): 16 s on 16 vCPUs (Intel Xeon).", "r²SCAN single point with band energies (14 atoms, 98 k-points, bands at 16 k-points): 17 s on 4 vCPUs (Intel Xeon).", "Together these used 16 vCPU-minutes."]}}